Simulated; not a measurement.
{"formula": "K2CeNpTe4", "space_group": "P2/m", "property": "band gap", "method": {"name": "HSE06, without phonons or spin–orbit coupling", "program": "dft", "known_error": "We have no test on such magnets, and in our tests on four magnetic dioxides of actinides HSE06 missed the measured gap by 0.3 eV on average."}, "notes": ["Whether the gap is direct is judged in the zone of the magnetic cell, which is twice as large as the crystal's primitive cell and folds its bands.", "Spin–orbit coupling, which is left out, splits the 5f bands of neptunium, and may change this gap markedly.", "HSE06 with spin–orbit coupling isn't set up here for magnets.", "The remaining notes are on the crystal's structure and ground state.", "r²SCAN leaves the 4f electron of trivalent Ce at the Fermi level, which can make an insulator a metal. A partly filled 4f shell has several states in r²SCAN, and a calculation can end in one that is up to 0.1 eV per atom above the lowest.", "A partly filled 5f shell has several states in r²SCAN, and a calculation can end in one that is up to 0.1 eV per atom above the lowest, with another gap and another ranking of the magnetic orders.", "The ground state's moments on neptunium are the spins alone, without the orbital moments that spin–orbit coupling brings. The real moments on neptunium, and their order, may be quite different, or they may vanish.", "The ground state's two gaps alone don't show whether spin–orbit coupling has inverted the bands.", "r²SCAN+rVV10 can choose the wrong magnetic order, or give one to a crystal that really has none."], "structure": {"cell": {"a": 7.99, "b": 4.622, "c": 8.508, "beta": 108.32}, "sites": [["K", "1a", 0, 0, 0], ["K", "1e", 0.5, 0.5, 0], ["Ce", "1f", 0, 0.5, 0.5], ["Np", "1g", 0.5, 0, 0.5], ["Te", "2m", 0.2418, 0, 0.7184], ["Te", "2n", 0.2639, 0.5, 0.2832]], "relaxed_in": "r²SCAN+rVV10", "starting_structure": "a calculated one from the Alexandria database"}, "values": {"band_gap_eV": 1.94, "gap_type": "indirect, but nearly direct", "least_direct_gap_eV": 1.96, "band_gap_with_spin_orbit_eV": null}, "ground_state": {"method": "r²SCAN+rVV10", "program": "dft", "energy_above_hull_meV_per_atom": 0, "band_gap_eV": 1.04, "band_gap_with_spin_orbit_eV": 0.38, "magnetic_order": "antiferromagnetic"}, "run_times": {"this_property": ["HSE06 single point with band energies, 2 runs (16 atoms, 20 k-points, bands at 6 k-points, spin-polarised): 18 to 23 min each on 32 vCPUs (Intel Xeon).", "PBEsol+U single point, 2 runs (16 atoms, 6 k-points, spin-polarised): 20 s to 6.6 min each on 4 vCPUs (AMD EPYC).", "PBEsol+U search for the lowest filling of the orbitals (16 atoms, 6 k-points, spin-polarised, light settings): 6.2 min on 4 vCPUs (AMD EPYC).", "Together these used 22 vCPU-hours."]}}